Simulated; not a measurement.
{"material": "amorphous Mg₀.₆Y₀.₄O₁.₂ on 4H-SiC", "family": "amorphous insulators on GaN and silicon carbide", "design": {"channel": "4H-SiC", "host": "Mg", "guest": "Y", "share": 0.4, "nitrogen": 0}, "what": "one periodic stack of amorphous Mg₀.₆Y₀.₄O₁.₂ and 4H-SiC(0001), with two interfaces", "formula": "Mg30Y20C120H24O72Si120", "method": "Quenched from the melt with the learned potential PET-MAD, and partly relaxed in r²SCAN with the channel's inner planes held. The barriers use this stack's line-up, HSE06 edges for the channel, and dielectric-dependent PBE0 edges for the vibrating glass. The channel is two mirrored halves, whose backs are capped with hydrogen and face each other across a gap.", "check_against_measurements": {"summary": "Barriers for holes were compared with 18 photoemission values from three groups, mostly of simple oxides on GaN. A change of insulator within one group's values was 0.63 eV off, against 1.03 eV for predicting no change, but among the metal oxides alone it was hardly better than predicting no change. Barriers for electrons failed the same check (1.6 eV off, no better than no change), and oxynitrides, the interface's own dipole and the other properties are unchecked.", "properties": {"barrier for holes": {"bar": "missed, with an error in a change of 0.63 eV, where 0.5 was allowed and predicting no change gives 1.03", "least_change_taken_as_resolved": "0.65 eV"}}, "failed": {"barrier for electrons": "an error in a change of 1.63 eV, against a bar of 0.50 and 1.60 for predicting no change"}}, "known_limit": "Against 12 measured cases on GaN and SiC, ten of this method's conduction edges were within about 0.8 eV, as often high as low. MgO's was about 3 eV too low, and that of an oxide of Al and Ti 1.5 eV too high. So a change in the barrier for electrons between insulators was no better than predicting none.", "caveats": ["By our own rule, a cell is partly crystallised if its cations' strongest Bragg peak is over half a perfect crystal's. Glassy ones have 0.15 to 0.4 of it, and some lie between.", "The hybrid's gaps of these glasses can miss those of real films by about 2 eV either way. Silica's is 9.9 eV against a measured 8.9 (Afanas'ev and Stesmans, 2000), and MgO's barriers on GaN are 2.3 eV for holes and 0.1 for electrons, against a measured 1.2 and 2.8 (Supardan and colleagues, 2019)."], "why_null": "On GaN, this method put the conduction edge about 3 eV too low for MgO, and 1.5 eV too high for an oxide of Al and Ti, so it gives no barrier for electrons for insulators like those.", "quench_ps": 13.8, "partly_crystallised": false, "strongest_bragg_peak_of_the_cations": 0.179, "barriers_ev": {"electrons": null, "holes": 2.827}, "r2scan_gap_at_one_k_point_ev": 1.763, "largest_force_left_ev_angstrom": 0.127, "structure_from_learned_potential": {"lattice_angstrom": [[9.228, 5.328, 0.0], [-9.228, 5.328, 0.0], [0.0, 0.0, 46.449]], "sites_fractional": [["Si", 0.0081, 0.504, 0.5879], ["Si", 0.1718, 0.8377, 0.5918], ["Si", 0.0036, 0.0046, 0.5905], ["Si", 0.1686, 0.3367, 0.5902], ["Si", 0.3377, 0.6731, 0.5894], ["Si", 0.3351, 0.1728, 0.5904], ["Si", 0.5001, 0.5053, 0.5895], ["Si", 0.6697, 0.8358, 0.5922], ["Si", 0.5058, 0.0074, 0.5923], ["Si", 0.6671, 0.3357, 0.5889], ["Si", 0.8362, 0.6707, 0.5904], ["Si", 0.8345, 0.1704, 0.5911], ["C", 0.1713, 0.6731, 0.5759], ["C", 0.3369, 0.005, 0.5779], ["C", 0.169, 0.17, 0.5765], ["C", 0.334, 0.504, 0.5762], ["C", 0.5058, 0.8401, 0.5776], ["C", 0.501, 0.3375, 0.5763], ["C", 0.6695, 0.6705, 0.5769], ["C", 0.8348, 0.0024, 0.5776], ["C", 0.6686, 0.1699, 0.5765], ["C", 0.8371, 0.5036, 0.5768], ["C", 0.0039, 0.8366, 0.5774], ["C", 0.0018, 0.3346, 0.576], ["Si", 0.1676, 0.6682, 0.5356], ["Si", 0.3339, 0.0007, 0.5366], ["Si", 0.1669, 0.167, 0.5359], ["Si", 0.3331, 0.5005, 0.5358], ["Si", 0.5016, 0.835, 0.5365], ["Si", 0.4997, 0.3337, 0.5357], ["Si", 0.6672, 0.6678, 0.5361], ["Si", 0.8331, 0.0001, 0.5365], ["Si", 0.6667, 0.1666, 0.536], ["Si", 0.8338, 0.5007, 0.5358], ["Si", 0.0008, 0.8339, 0.5363], ["Si", 0.0001, 0.333, 0.5357], ["C", 0.1667, 0.5, 0.5223], ["C", 0.3333, 0.8333, 0.5223], ["C", 0.1667, 1.0, 0.5223], ["C", 0.3333, 0.3333, 0.5223], ["C", 0.5, 0.6667, 0.5223], ["C", 0.5, 0.1667, 0.5223], ["C", 0.6667, 0.5, 0.5223], ["C", 0.8333, 0.8333, 0.5223], ["C", 0.6667, 1.0, 0.5223], ["C", 0.8333, 0.3333, 0.5223], ["C", 0.0, 0.6667, 0.5223], ["C", 0.0, 0.1667, 0.5223], ["Si", 0.1667, 0.5, 0.4816], ["Si", 0.3333, 0.8333, 0.4816], ["Si", 0.1667, 1.0, 0.4816], ["Si", 0.3333, 0.3333, 0.4816], ["Si", 0.5, 0.6667, 0.4816], ["Si", 0.5, 0.1667, 0.4816], ["Si", 0.6667, 0.5, 0.4816], ["Si", 0.8333, 0.8333, 0.4816], ["Si", 0.6667, 1.0, 0.4816], ["Si", 0.8333, 0.3333, 0.4816], ["Si", 0.0, 0.6667, 0.4816], ["Si", 0.0, 0.1667, 0.4816], ["C", 0.1667, 0.6667, 0.468], ["C", 0.3333, 0.0, 0.468], ["C", 0.1667, 0.1667, 0.468], ["C", 0.3333, 0.5, 0.468], ["C", 0.5, 0.8333, 0.468], ["C", 0.5, 0.3333, 0.468], ["C", 0.6667, 0.6667, 0.468], ["C", 0.8333, 0.0, 0.468], ["C", 0.6667, 0.1667, 0.468], ["C", 0.8333, 0.5, 0.468], ["C", 0.0, 0.8333, 0.468], ["C", 0.0, 0.3333, 0.468], ["Si", 0.1667, 0.6667, 0.4274], ["Si", 0.3333, 0.0, 0.4274], ["Si", 0.1667, 0.1667, 0.4274], ["Si", 0.3333, 0.5, 0.4274], ["Si", 0.5, 0.8333, 0.4274], ["Si", 0.5, 0.3333, 0.4274], ["Si", 0.6667, 0.6667, 0.4274], ["Si", 0.8333, 0.0, 0.4274], ["Si", 0.6667, 0.1667, 0.4274], ["Si", 0.8333, 0.5, 0.4274], ["Si", 0.0, 0.8333, 0.4274], ["Si", 0.0, 0.3333, 0.4274], ["C", 1.0, 0.5, 0.4139], ["C", 0.1667, 0.8333, 0.4139], ["C", 0.0, 0.0, 0.4139], ["C", 0.1667, 0.3333, 0.4139], ["C", 0.3333, 0.6667, 0.4139], ["C", 0.3333, 0.1667, 0.4139], ["C", 0.5, 0.5, 0.4139], ["C", 0.6667, 0.8333, 0.4139], ["C", 0.5, 1.0, 0.4139], ["C", 0.6667, 0.3333, 0.4139], ["C", 0.8333, 0.6667, 0.4139], ["C", 0.8333, 0.1667, 0.4139], ["Si", 1.0, 0.5, 0.3732], ["Si", 0.1667, 0.8333, 0.3732], ["Si", 0.0, 0.0, 0.3732], ["Si", 0.1667, 0.3333, 0.3732], ["Si", 0.3333, 0.6667, 0.3732], ["Si", 0.3333, 0.1667, 0.3732], ["Si", 0.5, 0.5, 0.3732], ["Si", 0.6667, 0.8333, 0.3732], ["Si", 0.5, 1.0, 0.3732], ["Si", 0.6667, 0.3333, 0.3732], ["Si", 0.8333, 0.6667, 0.3732], ["Si", 0.8333, 0.1667, 0.3732], ["C", 0.1667, 0.6667, 0.3596], ["C", 0.3333, 0.0, 0.3596], ["C", 0.1667, 0.1667, 0.3596], ["C", 0.3333, 0.5, 0.3596], ["C", 0.5, 0.8333, 0.3596], ["C", 0.5, 0.3333, 0.3596], ["C", 0.6667, 0.6667, 0.3596], ["C", 0.8333, 0.0, 0.3596], ["C", 0.6667, 0.1667, 0.3596], ["C", 0.8333, 0.5, 0.3596], ["C", 0.0, 0.8333, 0.3596], ["C", 0.0, 0.3333, 0.3596], ["H", 0.1667, 0.6667, 0.3365], ["H", 0.3333, 0.0, 0.3365], ["H", 0.1667, 0.1667, 0.3365], ["H", 0.3333, 0.5, 0.3365], ["H", 0.5, 0.8333, 0.3365], ["H", 0.5, 0.3333, 0.3365], ["H", 0.6667, 0.6667, 0.3365], ["H", 0.8333, 0.0, 0.3365], ["H", 0.6667, 0.1667, 0.3365], ["H", 0.8333, 0.5, 0.3365], ["H", 0.0, 0.8333, 0.3365], ["H", 0.0, 0.3333, 0.3365], ["Si", 0.9971, 0.4994, 0.9991], ["Si", 0.165, 0.8343, 0.9999], ["Si", 0.997, 0.9996, 0.9999], ["Si", 0.1649, 0.3349, 0.0003], ["Si", 0.3315, 0.6669, 0.9982], ["Si", 0.3329, 0.1748, 0.0019], ["Si", 0.5025, 0.5073, 0.0011], ["Si", 0.6659, 0.8366, 0.0009], ["Si", 0.4991, 0.0014, 0.9994], ["Si", 0.6622, 0.3324, 0.0002], ["Si", 0.833, 0.6692, 0.0012], ["Si", 0.8309, 0.167, 0.9998], ["C", 0.165, 0.6669, 0.0124], ["C", 0.333, 0.0038, 0.0129], ["C", 0.163, 0.1671, 0.0137], ["C", 0.3318, 0.5019, 0.0135], ["C", 0.4972, 0.8343, 0.013], ["C", 0.5001, 0.3378, 0.0143], ["C", 0.6679, 0.6716, 0.0145], ["C", 0.8329, 0.002, 0.0137], ["C", 0.6644, 0.1668, 0.0134], ["C", 0.8308, 0.4995, 0.0132], ["C", 0.0002, 0.8354, 0.014], ["C", 0.9981, 0.3341, 0.0133], ["Si", 0.1664, 0.6664, 0.0537], ["Si", 0.3334, 0.0005, 0.0541], ["Si", 0.1657, 0.1666, 0.0544], ["Si", 0.3329, 0.5007, 0.0541], ["Si", 0.4993, 0.8334, 0.0539], ["Si", 0.5002, 0.3341, 0.0547], ["Si", 0.6669, 0.6677, 0.0547], ["Si", 0.8334, 0.0004, 0.0543], ["Si", 0.6662, 0.1665, 0.0541], ["Si", 0.833, 0.4997, 0.0541], ["Si", 0.0002, 0.8338, 0.0544], ["Si", 0.9997, 0.3336, 0.054], ["C", 0.1667, 0.5, 0.0676], ["C", 0.3333, 0.8333, 0.0676], ["C", 0.1667, 1.0, 0.0676], ["C", 0.3333, 0.3333, 0.0676], ["C", 0.5, 0.6667, 0.0676], ["C", 0.5, 0.1667, 0.0676], ["C", 0.6667, 0.5, 0.0676], ["C", 0.8333, 0.8333, 0.0676], ["C", 0.6667, 1.0, 0.0676], ["C", 0.8333, 0.3333, 0.0676], ["C", 0.0, 0.6667, 0.0676], ["C", 0.0, 0.1667, 0.0676], ["Si", 0.1667, 0.5, 0.1084], ["Si", 0.3333, 0.8333, 0.1084], ["Si", 0.1667, 1.0, 0.1084], ["Si", 0.3333, 0.3333, 0.1084], ["Si", 0.5, 0.6667, 0.1084], ["Si", 0.5, 0.1667, 0.1084], ["Si", 0.6667, 0.5, 0.1084], ["Si", 0.8333, 0.8333, 0.1084], ["Si", 0.6667, 1.0, 0.1084], ["Si", 0.8333, 0.3333, 0.1084], ["Si", 0.0, 0.6667, 0.1084], ["Si", 0.0, 0.1667, 0.1084], ["C", 0.1667, 0.6667, 0.122], ["C", 0.3333, 0.0, 0.122], ["C", 0.1667, 0.1667, 0.122], ["C", 0.3333, 0.5, 0.122], ["C", 0.5, 0.8333, 0.122], ["C", 0.5, 0.3333, 0.122], ["C", 0.6667, 0.6667, 0.122], ["C", 0.8333, 0.0, 0.122], ["C", 0.6667, 0.1667, 0.122], ["C", 0.8333, 0.5, 0.122], ["C", 0.0, 0.8333, 0.122], ["C", 0.0, 0.3333, 0.122], ["Si", 0.1667, 0.6667, 0.1626], ["Si", 0.3333, 0.0, 0.1626], ["Si", 0.1667, 0.1667, 0.1626], ["Si", 0.3333, 0.5, 0.1626], ["Si", 0.5, 0.8333, 0.1626], ["Si", 0.5, 0.3333, 0.1626], ["Si", 0.6667, 0.6667, 0.1626], ["Si", 0.8333, 0.0, 0.1626], ["Si", 0.6667, 0.1667, 0.1626], ["Si", 0.8333, 0.5, 0.1626], ["Si", 0.0, 0.8333, 0.1626], ["Si", 0.0, 0.3333, 0.1626], ["C", 1.0, 0.5, 0.1761], ["C", 0.1667, 0.8333, 0.1761], ["C", 0.0, 0.0, 0.1761], ["C", 0.1667, 0.3333, 0.1761], ["C", 0.3333, 0.6667, 0.1761], ["C", 0.3333, 0.1667, 0.1761], ["C", 0.5, 0.5, 0.1761], ["C", 0.6667, 0.8333, 0.1761], ["C", 0.5, 1.0, 0.1761], ["C", 0.6667, 0.3333, 0.1761], ["C", 0.8333, 0.6667, 0.1761], ["C", 0.8333, 0.1667, 0.1761], ["Si", 1.0, 0.5, 0.2168], ["Si", 0.1667, 0.8333, 0.2168], ["Si", 0.0, 0.0, 0.2168], ["Si", 0.1667, 0.3333, 0.2168], ["Si", 0.3333, 0.6667, 0.2168], ["Si", 0.3333, 0.1667, 0.2168], ["Si", 0.5, 0.5, 0.2168], ["Si", 0.6667, 0.8333, 0.2168], ["Si", 0.5, 1.0, 0.2168], ["Si", 0.6667, 0.3333, 0.2168], ["Si", 0.8333, 0.6667, 0.2168], ["Si", 0.8333, 0.1667, 0.2168], ["C", 0.1667, 0.6667, 0.2304], ["C", 0.3333, 0.0, 0.2304], ["C", 0.1667, 0.1667, 0.2304], ["C", 0.3333, 0.5, 0.2304], ["C", 0.5, 0.8333, 0.2304], ["C", 0.5, 0.3333, 0.2304], ["C", 0.6667, 0.6667, 0.2304], ["C", 0.8333, 0.0, 0.2304], ["C", 0.6667, 0.1667, 0.2304], ["C", 0.8333, 0.5, 0.2304], ["C", 0.0, 0.8333, 0.2304], ["C", 0.0, 0.3333, 0.2304], ["H", 0.1667, 0.6667, 0.2534], ["H", 0.3333, 0.0, 0.2534], ["H", 0.1667, 0.1667, 0.2534], ["H", 0.3333, 0.5, 0.2534], ["H", 0.5, 0.8333, 0.2534], ["H", 0.5, 0.3333, 0.2534], ["H", 0.6667, 0.6667, 0.2534], ["H", 0.8333, 0.0, 0.2534], ["H", 0.6667, 0.1667, 0.2534], ["H", 0.8333, 0.5, 0.2534], ["H", 0.0, 0.8333, 0.2534], ["H", 0.0, 0.3333, 0.2534], ["Mg", 0.1737, 0.0142, 0.9482], ["Y", 0.6335, 0.8626, 0.8804], ["O", 0.4036, 0.6791, 0.8503], ["O", 0.0467, 0.2279, 0.679], ["Mg", 0.3422, 0.3699, 0.9465], ["Mg", 0.0582, 0.1154, 0.7733], ["O", 0.7002, 0.0883, 0.6905], ["O", 0.1596, 0.3331, 0.784], ["O", 0.4959, 0.8277, 0.9168], ["Mg", 0.5381, 0.9785, 0.7145], ["O", 0.738, 0.4976, 0.7192], ["Mg", 0.6707, 0.0037, 0.9411], ["O", 0.1759, 0.3428, 0.8529], ["O", 0.7728, 0.0687, 0.9032], ["O", 0.0791, 0.4422, 0.7251], ["O", 0.0725, 0.6945, 0.6871], ["O", 0.179, 0.6662, 0.8923], ["O", 0.3374, 0.6717, 0.9629], ["Mg", 0.1483, 0.1675, 0.6484], ["O", 0.8064, 0.5122, 0.9078], ["Mg", 0.7275, 0.6672, 0.7034], ["O", 0.5236, 0.2298, 0.675], ["O", 0.9954, 0.9891, 0.964], ["Y", 0.6147, 0.1691, 0.8574], ["O", 0.7668, 0.4848, 0.8078], ["O", 0.9557, 0.0666, 0.8122], ["O", 0.0048, 0.6327, 0.7544], ["O", 0.4975, 0.7718, 0.7029], ["O", 0.0064, 0.004, 0.6257], ["Mg", 0.5154, 0.6768, 0.9402], ["O", 0.5453, 0.0167, 0.7569], ["O", 0.5304, 0.3257, 0.8637], ["O", 0.5854, 0.1673, 0.8114], ["O", 0.3355, 0.1859, 0.6264], ["O", 0.0216, 0.7191, 0.8436], ["Mg", 0.9692, 0.5042, 0.8915], ["O", 0.6509, 0.3271, 0.9646], ["O", 0.5154, 0.0253, 0.6276], ["O", 0.4205, 0.4878, 0.9114], ["O", 0.315, 0.0431, 0.9187], ["Y", 0.6421, 0.5432, 0.8887], ["O", 0.1847, 0.8363, 0.6274], ["Y", 0.7387, 0.0778, 0.798], ["Mg", 0.2838, 0.0682, 0.878], ["O", 0.1606, 0.0024, 0.7537], ["O", 0.8321, 0.1793, 0.6259], ["Mg", 0.6864, 0.1868, 0.6537], ["O", 0.6659, 0.3429, 0.6243], ["Y", 0.5069, 0.346, 0.7117], ["Y", 0.8701, 0.0617, 0.703], ["O", 0.6995, 0.7446, 0.9125], ["Y", 0.297, 0.8111, 0.9293], ["Mg", 0.9335, 0.5174, 0.8296], ["Mg", 0.1934, 0.3862, 0.7011], ["O", 0.3335, 0.1915, 0.9659], ["O", 0.8677, 0.3586, 0.859], ["Mg", 0.1552, 0.1778, 0.8296], ["O", 0.523, 0.3346, 0.7625], ["O", 0.7244, 0.0438, 0.8457], ["O", 0.672, 0.8227, 0.6281], ["O", 0.8588, 0.3765, 0.6674], ["Y", 0.4787, 0.6592, 0.6561], ["O", 0.5057, 0.5189, 0.9664], ["O", 0.8735, 0.0498, 0.752], ["Mg", 0.5148, 0.3628, 0.6453], ["Y", 0.9253, 0.8517, 0.835], ["O", 0.6735, 0.6878, 0.7433], ["Y", 0.7707, 0.5651, 0.7655], ["Y", 0.5378, 0.3635, 0.8172], ["O", 0.2039, 0.0821, 0.6806], ["O", 0.701, 0.7192, 0.8526], ["Y", 0.9212, 0.4835, 0.7059], ["O", 0.1602, 0.3291, 0.6251], ["O", 0.335, 0.9281, 0.7034], ["Mg", 0.4816, 0.1639, 0.9459], ["Mg", 0.8532, 0.8406, 0.645], ["O", 0.5026, 0.0079, 0.9633], ["Y", 0.1185, 0.5087, 0.7693], ["Mg", 0.4773, 0.6298, 0.7327], ["Mg", 0.4376, 0.8326, 0.777], ["O", 0.6172, 0.8467, 0.794], ["O", 0.1641, 0.3319, 0.9649], ["Mg", 0.8173, 0.5003, 0.9483], ["O", 0.3397, 0.6812, 0.6243], ["O", 0.1699, 0.8441, 0.9647], ["Mg", 0.0005, 0.3308, 0.6468], ["O", 0.3094, 0.1974, 0.804], ["O", 0.8392, 0.6691, 0.6263], ["Y", 0.4005, 0.0919, 0.7758], ["O", 0.2827, 0.8644, 0.795], ["O", 0.1286, 0.5554, 0.8161], ["O", 0.828, 0.1633, 0.9646], ["O", 0.6706, 0.8423, 0.9653], ["Mg", 0.8251, 0.8223, 0.9454], ["O", 0.334, 0.662, 0.7545], ["O", 0.0187, 0.5082, 0.6235], ["Mg", 0.0899, 0.8178, 0.7767], ["Mg", 0.1722, 0.6604, 0.6461], ["Y", 0.3486, 0.0238, 0.6567], ["Mg", 0.2564, 0.4713, 0.8199], ["Mg", 0.5562, 0.6942, 0.8229], ["O", 0.1016, 0.0367, 0.8613], ["Mg", 0.3529, 0.37, 0.771], ["O", 0.8739, 0.8568, 0.6889], ["O", 0.8963, 0.7901, 0.7878], ["Y", 0.9403, 0.2041, 0.8707], ["Y", 0.2643, 0.6981, 0.71], ["Y", 0.2497, 0.7768, 0.8422], ["Y", 0.2662, 0.5142, 0.8855], ["Mg", 0.9968, 0.3231, 0.9455], ["O", 0.4931, 0.5067, 0.6245], ["O", 0.2465, 0.5585, 0.675], ["O", 0.3508, 0.4146, 0.7285], ["O", 0.9831, 0.4863, 0.9638], ["Mg", 0.7727, 0.8527, 0.7678], ["O", 0.4502, 0.5083, 0.8048], ["O", 0.5573, 0.527, 0.681], ["O", 0.397, 0.9844, 0.8636], ["Mg", 0.846, 0.5, 0.6387], ["O", 0.8339, 0.6708, 0.9661], ["O", 0.046, 0.371, 0.9054], ["Y", 0.1082, 0.9088, 0.7081]]}, "structure_after_r2scan": {"lattice_angstrom": [[9.228, 5.328, 0.0], [-9.228, 5.328, 0.0], [0.0, 0.0, 46.449]], "sites_fractional": [["Si", 0.0053, 0.5007, 0.5879], ["Si", 0.1691, 0.8339, 0.5914], ["Si", 0.0006, 0.0003, 0.5903], ["Si", 0.1669, 0.3334, 0.5901], ["Si", 0.3339, 0.669, 0.59], ["Si", 0.3318, 0.168, 0.5897], ["Si", 0.4989, 0.5021, 0.5896], ["Si", 0.6669, 0.832, 0.5922], ["Si", 0.5042, 0.0044, 0.5918], ["Si", 0.6663, 0.3329, 0.5883], ["Si", 0.8344, 0.6681, 0.5905], ["Si", 0.8325, 0.1671, 0.5907], ["C", 0.1692, 0.6697, 0.5761], ["C", 0.335, 0.0013, 0.5777], ["C", 0.1663, 0.1667, 0.5763], ["C", 0.3329, 0.5017, 0.5765], ["C", 0.5025, 0.8359, 0.578], ["C", 0.4991, 0.3344, 0.5763], ["C", 0.6678, 0.6676, 0.577], ["C", 0.8324, 0.999, 0.5776], ["C", 0.6671, 0.167, 0.5762], ["C", 0.8356, 0.5016, 0.5766], ["C", 0.0019, 0.8336, 0.5773], ["C", 0.0005, 0.3322, 0.576], ["Si", 0.1674, 0.6676, 0.5357], ["Si", 0.3336, 1.0, 0.5364], ["Si", 0.1663, 0.1665, 0.5358], ["Si", 0.333, 0.5003, 0.5359], ["Si", 0.501, 0.8341, 0.5366], ["Si", 0.4994, 0.3333, 0.5357], ["Si", 0.667, 0.6672, 0.5361], ["Si", 0.8326, 0.9994, 0.5365], ["Si", 0.6665, 0.1661, 0.5358], ["Si", 0.8337, 0.5005, 0.5357], ["Si", 0.0005, 0.8332, 0.5363], ["Si", 0.9999, 0.3326, 0.5357], ["C", 0.1667, 0.5, 0.5223], ["C", 0.3333, 0.8333, 0.5223], ["C", 0.1667, 1.0, 0.5223], ["C", 0.3333, 0.3333, 0.5223], ["C", 0.5, 0.6667, 0.5223], ["C", 0.5, 0.1667, 0.5223], ["C", 0.6667, 0.5, 0.5223], ["C", 0.8333, 0.8333, 0.5223], ["C", 0.6667, 1.0, 0.5223], ["C", 0.8333, 0.3333, 0.5223], ["C", 0.0, 0.6667, 0.5223], ["C", 0.0, 0.1667, 0.5223], ["Si", 0.1667, 0.5, 0.4816], ["Si", 0.3333, 0.8333, 0.4816], ["Si", 0.1667, 1.0, 0.4816], ["Si", 0.3333, 0.3333, 0.4816], ["Si", 0.5, 0.6667, 0.4816], ["Si", 0.5, 0.1667, 0.4816], ["Si", 0.6667, 0.5, 0.4816], ["Si", 0.8333, 0.8333, 0.4816], ["Si", 0.6667, 1.0, 0.4816], ["Si", 0.8333, 0.3333, 0.4816], ["Si", 0.0, 0.6667, 0.4816], ["Si", 0.0, 0.1667, 0.4816], ["C", 0.1667, 0.6667, 0.468], ["C", 0.3333, 0.0, 0.468], ["C", 0.1667, 0.1667, 0.468], ["C", 0.3333, 0.5, 0.468], ["C", 0.5, 0.8333, 0.468], ["C", 0.5, 0.3333, 0.468], ["C", 0.6667, 0.6667, 0.468], ["C", 0.8333, 0.0, 0.468], ["C", 0.6667, 0.1667, 0.468], ["C", 0.8333, 0.5, 0.468], ["C", 0.0, 0.8333, 0.468], ["C", 0.0, 0.3333, 0.468], ["Si", 0.1667, 0.6667, 0.4274], ["Si", 0.3333, 0.0, 0.4274], ["Si", 0.1667, 0.1667, 0.4274], ["Si", 0.3333, 0.5, 0.4274], ["Si", 0.5, 0.8333, 0.4274], ["Si", 0.5, 0.3333, 0.4274], ["Si", 0.6667, 0.6667, 0.4274], ["Si", 0.8333, 0.0, 0.4274], ["Si", 0.6667, 0.1667, 0.4274], ["Si", 0.8333, 0.5, 0.4274], ["Si", 0.0, 0.8333, 0.4274], ["Si", 0.0, 0.3333, 0.4274], ["C", 1.0, 0.5, 0.4139], ["C", 0.1667, 0.8333, 0.4139], ["C", 0.0, 0.0, 0.4139], ["C", 0.1667, 0.3333, 0.4139], ["C", 0.3333, 0.6667, 0.4139], ["C", 0.3333, 0.1667, 0.4139], ["C", 0.5, 0.5, 0.4139], ["C", 0.6667, 0.8333, 0.4139], ["C", 0.5, 1.0, 0.4139], ["C", 0.6667, 0.3333, 0.4139], ["C", 0.8333, 0.6667, 0.4139], ["C", 0.8333, 0.1667, 0.4139], ["Si", 1.0, 0.5, 0.3732], ["Si", 0.1667, 0.8333, 0.3732], ["Si", 0.0, 0.0, 0.3732], ["Si", 0.1667, 0.3333, 0.3732], ["Si", 0.3333, 0.6667, 0.3732], ["Si", 0.3333, 0.1667, 0.3732], ["Si", 0.5, 0.5, 0.3732], ["Si", 0.6667, 0.8333, 0.3732], ["Si", 0.5, 1.0, 0.3732], ["Si", 0.6667, 0.3333, 0.3732], ["Si", 0.8333, 0.6667, 0.3732], ["Si", 0.8333, 0.1667, 0.3732], ["C", 0.1667, 0.6667, 0.3596], ["C", 0.3333, 0.0, 0.3596], ["C", 0.1667, 0.1667, 0.3596], ["C", 0.3333, 0.5, 0.3596], ["C", 0.5, 0.8333, 0.3596], ["C", 0.5, 0.3333, 0.3596], ["C", 0.6667, 0.6667, 0.3596], ["C", 0.8333, 0.0, 0.3596], ["C", 0.6667, 0.1667, 0.3596], ["C", 0.8333, 0.5, 0.3596], ["C", 0.0, 0.8333, 0.3596], ["C", 0.0, 0.3333, 0.3596], ["H", 0.1667, 0.6667, 0.3365], ["H", 0.3333, 0.0, 0.3365], ["H", 0.1667, 0.1667, 0.3365], ["H", 0.3333, 0.5, 0.3365], ["H", 0.5, 0.8333, 0.3365], ["H", 0.5, 0.3333, 0.3365], ["H", 0.6667, 0.6667, 0.3365], ["H", 0.8333, 0.0, 0.3365], ["H", 0.6667, 0.1667, 0.3365], ["H", 0.8333, 0.5, 0.3365], ["H", 0.0, 0.8333, 0.3365], ["H", 0.0, 0.3333, 0.3365], ["Si", 0.9976, 0.4968, 0.9989], ["Si", 0.1646, 0.8299, 0.9998], ["Si", 0.9972, 0.9963, 0.999], ["Si", 0.1648, 0.3319, 0.0], ["Si", 0.3313, 0.6631, 0.9987], ["Si", 0.3326, 0.1704, 0.0016], ["Si", 0.5023, 0.5034, 0.0009], ["Si", 0.6662, 0.8333, 0.0005], ["Si", 0.4992, 0.9973, 0.9994], ["Si", 0.6623, 0.3294, 0.9998], ["Si", 0.8327, 0.6651, 0.0005], ["Si", 0.8304, 0.1634, 0.9988], ["C", 0.1649, 0.6638, 0.0126], ["C", 0.3328, 0.0003, 0.0127], ["C", 0.1631, 0.1641, 0.0133], ["C", 0.3319, 0.4985, 0.0135], ["C", 0.4979, 0.8311, 0.013], ["C", 0.4999, 0.3345, 0.014], ["C", 0.668, 0.6683, 0.0141], ["C", 0.8332, 0.9994, 0.013], ["C", 0.6649, 0.1643, 0.013], ["C", 0.831, 0.4969, 0.0129], ["C", 0.9995, 0.8321, 0.0134], ["C", 0.9976, 0.3309, 0.0128], ["Si", 0.1662, 0.6658, 0.0537], ["Si", 0.3334, 1.0, 0.054], ["Si", 0.1655, 0.1658, 0.0542], ["Si", 0.3328, 0.4999, 0.0541], ["Si", 0.4995, 0.8328, 0.0539], ["Si", 0.5002, 0.3336, 0.0545], ["Si", 0.667, 0.6671, 0.0544], ["Si", 0.8336, 0.0, 0.0539], ["Si", 0.6665, 0.1662, 0.0539], ["Si", 0.8329, 0.4992, 0.0539], ["Si", 0.9999, 0.8332, 0.0541], ["Si", 0.9994, 0.3329, 0.0538], ["C", 0.1667, 0.5, 0.0676], ["C", 0.3333, 0.8333, 0.0676], ["C", 0.1667, 1.0, 0.0676], ["C", 0.3333, 0.3333, 0.0676], ["C", 0.5, 0.6667, 0.0676], ["C", 0.5, 0.1667, 0.0676], ["C", 0.6667, 0.5, 0.0676], ["C", 0.8333, 0.8333, 0.0676], ["C", 0.6667, 1.0, 0.0676], ["C", 0.8333, 0.3333, 0.0676], ["C", 0.0, 0.6667, 0.0676], ["C", 0.0, 0.1667, 0.0676], ["Si", 0.1667, 0.5, 0.1084], ["Si", 0.3333, 0.8333, 0.1084], ["Si", 0.1667, 1.0, 0.1084], ["Si", 0.3333, 0.3333, 0.1084], ["Si", 0.5, 0.6667, 0.1084], ["Si", 0.5, 0.1667, 0.1084], ["Si", 0.6667, 0.5, 0.1084], ["Si", 0.8333, 0.8333, 0.1084], ["Si", 0.6667, 1.0, 0.1084], ["Si", 0.8333, 0.3333, 0.1084], ["Si", 0.0, 0.6667, 0.1084], ["Si", 0.0, 0.1667, 0.1084], ["C", 0.1667, 0.6667, 0.122], ["C", 0.3333, 0.0, 0.122], ["C", 0.1667, 0.1667, 0.122], ["C", 0.3333, 0.5, 0.122], ["C", 0.5, 0.8333, 0.122], ["C", 0.5, 0.3333, 0.122], ["C", 0.6667, 0.6667, 0.122], ["C", 0.8333, 0.0, 0.122], ["C", 0.6667, 0.1667, 0.122], ["C", 0.8333, 0.5, 0.122], ["C", 0.0, 0.8333, 0.122], ["C", 0.0, 0.3333, 0.122], ["Si", 0.1667, 0.6667, 0.1626], ["Si", 0.3333, 0.0, 0.1626], ["Si", 0.1667, 0.1667, 0.1626], ["Si", 0.3333, 0.5, 0.1626], ["Si", 0.5, 0.8333, 0.1626], ["Si", 0.5, 0.3333, 0.1626], ["Si", 0.6667, 0.6667, 0.1626], ["Si", 0.8333, 0.0, 0.1626], ["Si", 0.6667, 0.1667, 0.1626], ["Si", 0.8333, 0.5, 0.1626], ["Si", 0.0, 0.8333, 0.1626], ["Si", 0.0, 0.3333, 0.1626], ["C", 1.0, 0.5, 0.1761], ["C", 0.1667, 0.8333, 0.1761], ["C", 0.0, 0.0, 0.1761], ["C", 0.1667, 0.3333, 0.1761], ["C", 0.3333, 0.6667, 0.1761], ["C", 0.3333, 0.1667, 0.1761], ["C", 0.5, 0.5, 0.1761], ["C", 0.6667, 0.8333, 0.1761], ["C", 0.5, 1.0, 0.1761], ["C", 0.6667, 0.3333, 0.1761], ["C", 0.8333, 0.6667, 0.1761], ["C", 0.8333, 0.1667, 0.1761], ["Si", 1.0, 0.5, 0.2168], ["Si", 0.1667, 0.8333, 0.2168], ["Si", 0.0, 0.0, 0.2168], ["Si", 0.1667, 0.3333, 0.2168], ["Si", 0.3333, 0.6667, 0.2168], ["Si", 0.3333, 0.1667, 0.2168], ["Si", 0.5, 0.5, 0.2168], ["Si", 0.6667, 0.8333, 0.2168], ["Si", 0.5, 1.0, 0.2168], ["Si", 0.6667, 0.3333, 0.2168], ["Si", 0.8333, 0.6667, 0.2168], ["Si", 0.8333, 0.1667, 0.2168], ["C", 0.1667, 0.6667, 0.2304], ["C", 0.3333, 0.0, 0.2304], ["C", 0.1667, 0.1667, 0.2304], ["C", 0.3333, 0.5, 0.2304], ["C", 0.5, 0.8333, 0.2304], ["C", 0.5, 0.3333, 0.2304], ["C", 0.6667, 0.6667, 0.2304], ["C", 0.8333, 0.0, 0.2304], ["C", 0.6667, 0.1667, 0.2304], ["C", 0.8333, 0.5, 0.2304], ["C", 0.0, 0.8333, 0.2304], ["C", 0.0, 0.3333, 0.2304], ["H", 0.1667, 0.6667, 0.2534], ["H", 0.3333, 0.0, 0.2534], ["H", 0.1667, 0.1667, 0.2534], ["H", 0.3333, 0.5, 0.2534], ["H", 0.5, 0.8333, 0.2534], ["H", 0.5, 0.3333, 0.2534], ["H", 0.6667, 0.6667, 0.2534], ["H", 0.8333, 0.0, 0.2534], ["H", 0.6667, 0.1667, 0.2534], ["H", 0.8333, 0.5, 0.2534], ["H", 0.0, 0.8333, 0.2534], ["H", 0.0, 0.3333, 0.2534], ["Mg", 0.1761, 0.0046, 0.9478], ["Y", 0.5963, 0.8403, 0.8777], ["O", 0.3921, 0.6538, 0.8519], ["O", 0.0345, 0.2057, 0.6769], ["Mg", 0.3406, 0.3601, 0.9471], ["Mg", 0.0405, 0.0621, 0.7788], ["O", 0.6987, 0.0836, 0.6926], ["O", 0.1409, 0.277, 0.7815], ["O", 0.4942, 0.8135, 0.9181], ["Mg", 0.5331, 0.959, 0.7144], ["O", 0.7307, 0.4716, 0.7166], ["Mg", 0.6648, 0.9951, 0.94], ["O", 0.1687, 0.2818, 0.8544], ["O", 0.7334, 0.0639, 0.8986], ["O", 0.9989, 0.3245, 0.7265], ["O", 0.065, 0.6875, 0.6873], ["O", 0.1769, 0.6442, 0.8924], ["O", 0.3357, 0.6631, 0.9635], ["Mg", 0.1439, 0.1589, 0.6478], ["O", 0.798, 0.4926, 0.9064], ["Mg", 0.7248, 0.6509, 0.704], ["O", 0.5229, 0.2222, 0.6727], ["O", 0.9965, 0.9835, 0.9629], ["Y", 0.6301, 0.1462, 0.8591], ["O", 0.7508, 0.427, 0.8049], ["O", 0.9747, 0.0017, 0.8193], ["O", 0.9946, 0.5845, 0.752], ["O", 0.4819, 0.7563, 0.7011], ["O", 0.0023, 0.9962, 0.6255], ["Mg", 0.5129, 0.6686, 0.9412], ["O", 0.52, 0.9633, 0.7575], ["O", 0.5011, 0.2629, 0.8649], ["O", 0.5598, 0.1222, 0.8113], ["O", 0.3298, 0.1761, 0.6256], ["O", 0.9903, 0.638, 0.8483], ["Mg", 0.9615, 0.5044, 0.8852], ["O", 0.6515, 0.3231, 0.9641], ["O", 0.5132, 0.0203, 0.6272], ["O", 0.4129, 0.4699, 0.9109], ["O", 0.322, 0.0278, 0.9194], ["Y", 0.632, 0.5278, 0.8901], ["O", 0.1806, 0.8308, 0.6271], ["Y", 0.6973, 0.0304, 0.7949], ["Mg", 0.3342, 0.0548, 0.8786], ["O", 0.1405, 0.9567, 0.7538], ["O", 0.8293, 0.1741, 0.6254], ["Mg", 0.6845, 0.1786, 0.6535], ["O", 0.6654, 0.339, 0.6236], ["Y", 0.4912, 0.3197, 0.7103], ["Y", 0.8756, 0.0811, 0.7091], ["O", 0.7004, 0.7367, 0.9105], ["Y", 0.2938, 0.7937, 0.9301], ["Mg", 0.9225, 0.4639, 0.8256], ["Mg", 0.1721, 0.3575, 0.7014], ["O", 0.3333, 0.1833, 0.9654], ["O", 0.864, 0.3269, 0.8575], ["Mg", 0.1671, 0.1061, 0.8353], ["O", 0.507, 0.2914, 0.7596], ["O", 0.7275, 0.0181, 0.842], ["O", 0.6654, 0.8155, 0.6282], ["O", 0.8551, 0.3679, 0.6667], ["Y", 0.4743, 0.6519, 0.6556], ["O", 0.5049, 0.5118, 0.966], ["O", 0.8488, 0.0087, 0.7592], ["Mg", 0.5072, 0.3466, 0.6429], ["Y", 0.911, 0.7846, 0.8352], ["O", 0.6509, 0.6456, 0.7435], ["Y", 0.7483, 0.5157, 0.7637], ["Y", 0.5235, 0.3196, 0.8183], ["O", 0.2101, 0.0838, 0.6809], ["O", 0.6803, 0.6658, 0.8507], ["Y", 0.9203, 0.462, 0.7059], ["O", 0.1597, 0.325, 0.6251], ["O", 0.3356, 0.9251, 0.7027], ["Mg", 0.4844, 0.1557, 0.9463], ["Mg", 0.8486, 0.8393, 0.6461], ["O", 0.5021, 0.9993, 0.9635], ["Y", 0.0976, 0.4458, 0.7664], ["Mg", 0.4609, 0.5916, 0.7264], ["Mg", 0.4049, 0.7728, 0.7778], ["O", 0.5869, 0.7959, 0.7948], ["O", 0.1639, 0.3285, 0.9646], ["Mg", 0.8196, 0.4932, 0.9474], ["O", 0.3301, 0.6713, 0.6255], ["O", 0.1686, 0.8349, 0.9645], ["Mg", 0.9979, 0.3227, 0.6465], ["O", 0.3021, 0.1602, 0.8033], ["O", 0.8367, 0.6665, 0.6265], ["Y", 0.3798, 0.0468, 0.7758], ["O", 0.2581, 0.8179, 0.7955], ["O", 0.1097, 0.4917, 0.8126], ["O", 0.8271, 0.1577, 0.9634], ["O", 0.671, 0.8363, 0.9648], ["Mg", 0.8219, 0.8134, 0.945], ["O", 0.3076, 0.6151, 0.7507], ["O", 0.0131, 0.5031, 0.6234], ["Mg", 0.0712, 0.7675, 0.7747], ["Mg", 0.1607, 0.6526, 0.647], ["Y", 0.3454, 0.0154, 0.6558], ["Mg", 0.2198, 0.3895, 0.818], ["Mg", 0.5272, 0.6441, 0.8238], ["O", 0.1594, 0.942, 0.8557], ["Mg", 0.3394, 0.3275, 0.7697], ["O", 0.8702, 0.8485, 0.6907], ["O", 0.8767, 0.7338, 0.7876], ["Y", 0.9307, 0.1759, 0.8699], ["Y", 0.2582, 0.6991, 0.7109], ["Y", 0.2362, 0.7619, 0.8464], ["Y", 0.2516, 0.48, 0.8845], ["Mg", 0.9977, 0.3208, 0.9452], ["O", 0.4933, 0.5009, 0.6249], ["O", 0.212, 0.5352, 0.6789], ["O", 0.3269, 0.3759, 0.7277], ["O", 0.9856, 0.484, 0.9634], ["Mg", 0.7467, 0.8021, 0.7701], ["O", 0.4275, 0.4585, 0.8053], ["O", 0.5372, 0.5218, 0.6852], ["O", 0.4315, 0.9409, 0.8683], ["Mg", 0.8413, 0.4956, 0.6391], ["O", 0.8324, 0.6628, 0.9653], ["O", 0.038, 0.341, 0.9041], ["Y", 0.0982, 0.9013, 0.7064]]}, "definitions": "The barrier for holes is the channel's valence edge less the insulator's, and that for electrons is the insulator's conduction edge less the channel's. By our own rule, the glass's valence edge passes over one filled level for every 20 anions, which in oxides usually puts it 0.2 to 0.7 eV under the highest, and with nitrogen can put it further. Its conduction edge passes over up to as many empty levels that are spread over fewer than ten atoms.", "run_times": ["r²SCAN and HSE06 on the channel's crystal (8 atoms): 8 s on 16 vCPUs (Intel Xeon).", "melt, quench and vibrations of the glass with PET-MAD, 6 runs (110 atoms): 3,032 to 3,095 s each on 4 vCPUs (AMD EPYC).", "r²SCAN relaxation of the glass in the DFT code, 6 runs (110 atoms): 83 to 278 s each on 16 vCPUs (AMD EPYC, Intel Xeon).", "levels of the glass in the DFT code, once with HSE06 and twice with dielectric-dependent PBE0, 6 runs (110 atoms): 227 to 669 s each on 16 vCPUs (AMD EPYC, Intel Xeon).", "melt and quench of the insulator on the channel with PET-MAD, 10 runs (290 atoms): 727 to 2,215 s each on 16 vCPUs (AMD EPYC, Intel Xeon).", "r²SCAN relaxation of the stack in the DFT code, 10 runs (386 atoms): 258 to 1,148 s each on 16 vCPUs (AMD EPYC, Intel Xeon)."]}